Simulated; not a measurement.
{"formula": "Tl2Mg3Cl8", "space_group": "C2/m", "property": "effective masses", "method": {"name": "r²SCAN+rVV10 without spin–orbit coupling or phonons, as the bare bands' conductivity masses, averaged over each edge's carriers at 300 K", "program": "The DFT code and BoltzTraP2 26.3.1", "known_error": "Without spin–orbit coupling, masses in compounds of Tl, Pb, Bi, Po or At can be far off, and in our tests on two lead chalcogenides were about four times the measured ones or more."}, "notes": ["A carrier's mass is the harmonic mean over directions.", "The distance to the next band is the least at one k-point, among the states within 0.1 eV of the edge.", "Spin–orbit coupling on its heavy atoms can change the masses markedly.", "Coordinates of k are in the reciprocal axes of the conventional cell.", "The remaining notes are on the crystal's structure and ground state.", "Without spin–orbit coupling, the gap in r²SCAN+rVV10 of a halide of Tl or Pb is typically about 10% too narrow.", "With spin–orbit coupling a gap in r²SCAN+rVV10 is usually too narrow, so it needn't be nearer the real one than the gap without."], "values": {"electron_mass_mₑ": 1.9, "electron_masses_by_direction_mₑ": {"along b": 1.4, "at 30° from [101]": 1.7, "at 16° from [10−1]": 3.8}, "electron_density_of_states_mass_mₑ": 4.4, "effective_density_of_conduction_states_at_300_K_per_cm3": 2.3e+20, "conduction_bottom_at": "near k = (0.89, 0.33, −0.44)", "distance_to_the_next_conduction_band_eV": 0.04, "hole_mass_mₑ": 1.2, "hole_masses_by_direction_mₑ": {"at 3° from a": 0.58, "at 3° from the normal to the ab plane": 1.5, "along b": 5.1}, "hole_density_of_states_mass_mₑ": 2.1, "effective_density_of_valence_states_at_300_K_per_cm3": 7.7e+19, "valence_top_at": "zone-boundary point k = (1, 0, 0)", "distance_to_the_next_valence_band_eV": 0.35}, "structure": {"cell": {"a": 15.275, "b": 7.413, "c": 6.427, "beta": 106.9}, "sites": [["Tl", "4i", 0.266, 0, 0.836], ["Mg", "2a", 0, 0, 0], ["Mg", "4h", 0, 0.2594, 0.5], ["Cl", "4i", 0.0942, 0, 0.3963], ["Cl", "4i", 0.3968, 0, 0.5525], ["Cl", "8j", 0.0921, 0.2343, 0.8878]], "relaxed_in": "r²SCAN+rVV10", "starting_structure": "a calculated one from the Alexandria database"}, "ground_state": {"method": "r²SCAN+rVV10", "program": "dft", "energy_above_hull_meV_per_atom": 40, "magnetic_order": "none"}, "run_times": {"this_property": ["r²SCAN+rVV10 single point with band energies, 5 runs (13 atoms, 30 k-points): from 9 s (bands at 46 k-points) to 64 s (bands at 261 k-points) on 16 vCPUs, summing to 2.4 min.", "r²SCAN+rVV10 single point with band energies (13 atoms, 30 k-points, bands at 2 k-points): 11 s on 4 vCPUs (Intel Xeon).", "BoltzTraP2, band interpolation and Boltzmann transport (13 atoms, 4 bands, 559 irreducible k-points): 4 s on 4 vCPUs (AMD EPYC).", "Together these used 39 vCPU-minutes."]}}